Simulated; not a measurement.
{"formula": "Ge3(PO4)F3", "space_group": "P1", "property": "Seebeck coefficient against doping and temperature", "of": {"carriers": "holes"}, "method": {"name": "Boltzmann equation at a constant relaxation time, on r²SCAN's bands with spin–orbit coupling", "program": "The DFT code and BoltzTraP2 26.3.1", "known_error": "In our only tests with gaps over 1 eV in r²SCAN, on three oxides and TiCoSb, whose gaps reach 2.2 eV, it fell short of all 14 measured coefficients, typically by a third."}, "notes": ["BoltzTraP2 interpolated the bands from 386 k-points that symmetry leaves distinct, and misses further points near the edges by about 1 meV.", "Each mass is that of one parabolic band with as many holes and the same conductivity or Seebeck coefficient.", "The values without an axis are for grains of all orientations side by side. In so low a symmetry the axes are the conductivity's principal ones, which are found anew at each doping and temperature.", "While one sign of carrier conducts, the coefficient depends on how the relaxation time changes with energy, and not on its length. The second set of values has scattering in proportion to the density of states, which in doped crystals missed measurements by more, nearly always falling short, and sometimes had the wrong sign.", "Doping only moves the Fermi level in the static crystal's bands, which is crude at 10²¹ per cm³. Phonon drag and polarons are left out, and whether the crystal can be so doped or so heated isn't calculated.", "The remaining notes are on the crystal's structure and ground state.", "The gap in r²SCAN is typically 20 to 30% too narrow, by our tests."], "caution": "Some of these results are doubtful; see the notes after them.", "structure": {"cell": {"a": 4.627, "b": 6.723, "c": 6.974, "alpha": 113.32, "beta": 104.54, "gamma": 102.8}, "sites": [["Ge", "1a", 0, 0, 0], ["Ge", "1a", 0.0282, 0.4004, 0.6579], ["Ge", "1a", 0.7546, 0.6844, 0.3038], ["P", "1a", 0.4542, -0.0046, 0.6108], ["O", "1a", 0.0994, 0.963, 0.5735], ["O", "1a", 0.452, 0.7864, 0.4091], ["O", "1a", 0.6095, 0.9958, 0.8335], ["O", "1a", 0.6145, 0.2248, 0.6187], ["F", "1a", 0.2047, 0.4423, 0.9386], ["F", "1a", 0.7595, 0.8798, 0.1527], ["F", "1a", 0.8923, 0.6815, 0.7875]], "relaxed_in": "r²SCAN", "starting_structure": "a calculated one from the Alexandria database"}, "values": {"net_doping_per_cm3": [1e+18, 1e+19, 1e+20, 1e+21], "seebeck_coefficient_microvolt_per_K": {"300 K": [616, 419, 231, 106], "600 K": [735, 537, 342, 164], "900 K": [782, 584, 386, 193]}, "seebeck_coefficient_with_scattering_by_density_of_states_microvolt_per_K": {"300 K": [543, 346, 158, 15], "600 K": [648, 450, 255, 89], "900 K": [715, 517, 320, 141]}, "seebeck_coefficient_by_axis_microvolt_per_K": {"best conducting": {"300 K": [624, 426, 240, 121], "600 K": [750, 552, 357, 177], "900 K": [792, 593, 395, 200]}, "second": {"300 K": [612, 414, 225, 87], "600 K": [714, 516, 320, 143], "900 K": [763, 565, 368, 178]}, "third": {"300 K": [603, 406, 216, 84], "600 K": [715, 517, 322, 148], "900 K": [775, 577, 380, 191]}}, "conductivity_over_relaxation_time_1e18_per_ohm_m_s": {"300 K": [0.012, 0.12, 1.1, 9.0], "600 K": [0.0087, 0.087, 0.85, 7.4], "900 K": [0.0068, 0.068, 0.67, 6.0]}, "conductivity_over_relaxation_time_by_axis_1e18_per_ohm_m_s": {"best conducting": {"300 K": [0.018, 0.18, 1.8, 16], "600 K": [0.015, 0.15, 1.5, 13], "900 K": [0.012, 0.12, 1.2, 11]}, "second": {"300 K": [0.011, 0.11, 1.1, 7.8], "600 K": [0.0077, 0.077, 0.74, 5.9], "900 K": [0.0054, 0.054, 0.53, 4.6]}, "third": {"300 K": [0.0057, 0.057, 0.54, 3.6], "600 K": [0.0037, 0.037, 0.35, 2.8], "900 K": [0.0027, 0.027, 0.26, 2.3]}}, "fermi_level_below_the_valence_band_top_eV": {"300 K": [-0.12, -0.06, 0.01, 0.11], "600 K": [-0.31, -0.19, -0.07, 0.07], "900 K": [-0.53, -0.35, -0.17, 0.03]}, "conductivity_mass_in_electron_masses": {"300 K": [2.4, 2.4, 2.5, 3.1], "600 K": [3.2, 3.2, 3.3, 3.8], "900 K": [4.2, 4.2, 4.2, 4.7]}, "seebeck_mass_in_electron_masses": {"300 K": [2.6, 2.6, 2.7, 3.9], "600 K": [3.2, 3.2, 3.3, 3.5], "900 K": [3.1, 3.1, 3.1, 3.0]}, "highest_power_factor_over_relaxation_time_1e10_W_per_m_K2_s": {"300 K": 10, "600 K": 20, "900 K": 23}, "doping_at_that_power_factor_per_cm3": {"300 K": 1e+21, "600 K": 1e+21, "900 K": 1e+21}, "seebeck_coefficient_at_that_power_factor_microvolt_per_K": {"300 K": 106, "600 K": 164, "900 K": 193}, "gap_of_these_bands_eV": 4.58}, "ground_state": {"method": "r²SCAN", "program": "dft", "energy_above_hull_meV_per_atom": 16, "magnetic_order": "none"}, "notes_on_the_results": {"notes": ["The bands have a gap of 4.57 eV, against a gap of 4.58 eV without spin–orbit coupling.", "Within 0.3 eV of their top, the valence bands have maxima at Γ (one valley) and at the zone-boundary point k = (−0.5, 0.5, 0.5) (one valley, 0.12 eV lower). Here k is in the reciprocal axes of the conventional cell. Valleys with a barrier of under 15 meV between them count as one.", "The highest power factor is sought among the dopings of 10¹⁷ to 10²¹ per cm³ that give the coefficient the carriers' own sign, and leave the Fermi level within 0.5 eV of the gap. At 300, 600 and 900 K it is still rising at one of those limits."]}, "run_times": {"this_property": ["r²SCAN+SOC single point with band energies, 2 runs (11 atoms, 60 k-points): 2.3 min (bands at 122 k-points) and 5.8 min (bands at 304 k-points) on 16 vCPUs (Intel Xeon).", "BoltzTraP2, band interpolation and Boltzmann transport (11 atoms, 12 bands, 386 irreducible k-points): 6 s on 4 vCPUs (AMD EPYC).", "BoltzTraP2, band interpolation and search for valleys (11 atoms, 12 bands, 386 irreducible k-points): 2 s on 4 vCPUs (AMD EPYC).", "Together these used 2.2 vCPU-hours."]}}